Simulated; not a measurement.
{"formula": "Cs2BaCd2S4", "space_group": "C2/m", "property": "spin–orbit splittings at the band edges", "method": {"name": "r²SCAN with spin–orbit coupling", "program": "dft", "known_error": "In our tests on 11 semiconductors with no atom heavier than tellurium, r²SCAN's split-off energies were typically 5% under the measured ones (in Carrier and Wei, arXiv:cond-mat/0403409), while its gaps are usually too narrow, and its spin splittings have had only one test against measurement (Sakano et al., arXiv:1205.3005)."}, "notes": ["The bands, and so the gap, were made self-consistent with spin–orbit coupling, with no atom moved.", "The crystal has an inversion, which with time reversal keeps every level twofold, so no band's spins are split.", "The remaining notes are on the crystal's structure and ground state.", "The gap in r²SCAN+rVV10 is typically 20 to 30% too narrow, by our tests."], "values": {"r²SCAN_gap_without_the_coupling_eV": 2.29, "r²SCAN_gap_with_the_coupling_eV": 2.27, "valence_top_at": "Γ", "conduction_bottom_at": "Γ", "valence_spin_splitting_meV": 0, "valence_spin_splitting_coefficient_α_eV_Å": 0, "conduction_spin_splitting_meV": 0, "conduction_spin_splitting_coefficient_α_eV_Å": 0}, "structure": {"cell": {"a": 16.767, "b": 4.356, "c": 8.27, "beta": 110.31}, "sites": [["Cs", "4i", 0.1266, 0, 0.542], ["Ba", "2a", 0, 0, 0], ["Cd", "4i", 0.3283, 0, 0.0274], ["S", "4i", 0.2075, 0, 0.1626], ["S", "4i", 0.4733, 0, 0.244]], "relaxed_in": "r²SCAN+rVV10", "starting_structure": "a calculated one from the Alexandria database"}, "ground_state": {"method": "r²SCAN+rVV10", "program": "dft", "energy_above_hull_meV_per_atom": 11, "magnetic_order": "none"}, "notes_on_the_results": {"notes": ["Without the coupling, neither edge is a threefold level that lies clear of the other bands, so no split-off energy is given."]}, "run_times": {"this_property": ["r²SCAN single point, 2 runs (9 atoms): 11 s (36 k-points) and 23 s (144 k-points) on 4 vCPUs (Intel Xeon).", "r²SCAN single point with band energies (9 atoms, 36 k-points, bands at 86 k-points): 14 s on 16 vCPUs (Intel Xeon).", "r²SCAN single point with band energies (9 atoms, 36 k-points, bands at 53 k-points): 24 s on 4 vCPUs (Intel Xeon).", "r²SCAN+SOC single point with band energies (9 atoms, 36 k-points, with a search for the band edges over many further k-points): 17 s on 16 vCPUs (Intel Xeon).", "Together these used 12 vCPU-minutes."]}}